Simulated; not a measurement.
{"formula": "Ba4Cu2Sc2O9", "space_group": "Fmmm", "property": "Bader charges", "method": {"name": "r²SCAN+U (U = 3 eV on Cu), with Bader's analysis of the density", "program": "our DFT code", "known_error": "In our tests on over 100 crystals, our DFT code's and VASP's mean charges of an element differed by 0.01 e in the median, and by about 0.3 e at most, in perchlorates, where our DFT code's match a calculation with all the electrons."}, "notes": ["Sites are numbered by element in the order of the structure's list, and are given only where an element's atoms differ by 0.05 e or more.", "A Bader charge is not an oxidation state: in a salt it's usually smaller, and in an alloy it also counts how the atoms share the space.", "Our own script averages the atoms' charges, and gives any maximum of the density on a bond between two like atoms of a non-metal or metalloid to those atoms.", "The remaining notes are on the crystal's structure and ground state.", "In our tests on ten oxides and oxychlorides of divalent Cu, the gap in r²SCAN with a U missed measured ones by 0.4 eV on average, and was from 1.0 too narrow to 0.4 too wide.", "r²SCAN+U can choose the wrong magnetic order, or give one to a crystal that really has none."], "structure": {"cell": {"a": 8.241, "b": 8.356, "c": 15.863}, "sites": [["Ba", "16n", 0.2465, 0, 0.1326], ["Cu", "8h", 0, 0.2268, 0], ["Sc", "8c", 0, 0.25, 0.25], ["O", "4a", 0, 0, 0], ["O", "8f", 0.25, 0.25, 0.25], ["O", "8i", 0, 0, 0.2426], ["O", "16m", 0, 0.2269, 0.3881]], "relaxed_in": "r²SCAN+U (U = 3 eV on Cu)", "starting_structure": "a calculated one from the Materials Project"}, "values": {"mean_charges_e": {"Ba": 1.54, "Cu": 0.87, "Sc": 2.07, "O": -1.34}, "charges_of_unlike_sites_e": {"O1": -1.19, "O2": -1.41, "O3": -1.41, "O4": -1.3}, "mean_basin_volumes_Å3": {"Ba": 24.1, "Cu": 16.5, "Sc": 8.2, "O": 14.1}}, "ground_state": {"method": "r²SCAN+U", "program": "our DFT code", "energy_above_hull_meV_per_atom": 6, "magnetic_order": "antiferromagnetic"}, "run_times": {"this_property": ["Our DFT code, r²SCAN+U single point with Bader charges (34 atoms, 100 k-points, spin-polarised): 2.9 min on 16 vCPUs (AMD EPYC)."]}}